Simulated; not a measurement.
{"title": "The residual resistivity of NiSi2 (fluorite) with H between the sites, 2.9 for each 100 of all its sites", "composition, at.%": {"Ni": 32.4, "Si": 64.8, "H": 2.8}, "the perfect crystal": "NiSi2 (fluorite), Fm-3m (225)", "series": ["The residual resistivity of NiSi2 (fluorite) with H between the sites", "The residual resistivity of NiSi2 (fluorite) with defects, about 3 for each 100 of all the crystal's sites", "The residual resistivity of conductors with H between the sites, about 3 for each 100 of all the crystal's sites"], "method": "The Kubo–Greenwood formula, summed by our own script on the levels and velocities of plane-wave PAW DFT in VASP 6.6.1, in r²SCAN, PBEsol and LDA, all on structures that PBEsol relaxed at 400 eV on 2×2×2 k-points. Each method has one self-consistent run on each cell, on 8 other inequivalent k-points, at 400 eV, with a Gaussian smearing of 0.1 eV and the PBE PAW datasets H, Si and Ni. These cells have no spin, since PBEsol, begun with parallel moments, had kept none over 0.15 μB by the end of its relaxation, though its iterations can lose weak ones. A periodic cell conducts perfectly by itself, so each one's conductivity, as a mean over directions, was summed with an added scattering rate η of 0.1 to 0.5 eV (a Lorentzian's half width), and fitted to 1/(ρ + aη) + cη. The result is the cells' mean ρ, and the extrapolation is our own. The atoms are at rest, so it leaves out phonons, as well as grain boundaries, surfaces, spin–orbit coupling and localisation beyond the cell.", "structures found by": "Three supercells of different shapes each had 69 Ni and 138 Si sites. In each, 6 H atoms were put at random, but at least 2.1 Å apart, on images of one place. That place is the lowest that the learned potential PET-MAD found for a lone one, by relaxing it from 5 holes and points between neighbours. Each cell was shaken and relaxed on PET-MAD, and PBEsol then relaxed its atoms and its cell. The disorder is frozen in, and wasn't annealed. We didn't calculate whether the crystal would hold so much, or would hold it in this form, so a real film may instead have other defects, clusters or a second phase.", "our tests": "We compared about 680 of our results with about 3 defects for each 100 sites, in PBEsol, with the dilute limit by another method and program, which they needn't match exactly. In hosts with ample carriers, about 530 defects with no spin gave a median of 0.99 times that limit, with four fifths between 0.78 and 1.22 times, and all between 0.3 and 2.5. Another 70 weak scatterers, whose limit is under 5 µΩ·cm, gave 0.8 to 2.3 times, and 34 that were run with spin 0.2 to 1.9. In semimetals and other hosts with few carriers, 46 gave 0.1 to 3.3 times. That leaves out the cases that we call unresolved and ten whose guests lay in another place, and no larger amount was compared. The functionals share these errors, so their spread is no bound on them.", "lab check": "This method narrowly passed its lab check on crystals. r²SCAN (or PBEsol, for three with moments) was off by a factor of 1.32 on average, where our limit for passing is 1.35, against the measured residual resistivities of 21 crystals with 2 to 26% of vacancies or solutes. It gave 0.6 to 1.3 times the measured value, but 3.5 times for one nitride whose perfect crystal is unstable. It put in the right order all ten pairs that differ only in amount, and whose measured values differ by over 20%. None had interstitials or exchanged atoms, and none was of NiAl, TiN, Ru, Mo, Rh or Ir.", "doubts": ["Some of these results are doubtful; see the notes after them."], "the methods' range, as % of their mean": 27, "each element's rough share of the states at the Fermi level within the atoms' spheres, in r²SCAN, %": {"Ni": 66, "Si": 34, "H": 0}, "the first cell": {"vectors, Å": [[5.352, -8.059, 8.061], [-10.811, -8.15, -2.706], [8.067, -8.099, -10.813]], "atoms, Å": [["H", 10.72, -13.46, -0.05], ["H", -8.1, -10.85, -5.42], ["H", -5.38, -10.87, -2.68], ["H", -0.05, -13.47, 5.36], ["H", 8.01, -16.13, -5.46], ["H", -5.43, -8.17, 0.04], ["Si", 1.32, -14.91, -9.5], ["Si", 4.01, -12.17, -6.77], ["Si", 4.0, -12.16, -9.47], ["Si", 6.71, -9.46, -6.76], ["Si", 6.7, -9.47, -9.49], ["Si", -1.39, -14.89, -9.45], ["Si", 1.27, -17.58, -6.78], ["Si", 3.99, -14.84, -4.08], ["Si", 3.98, -14.84, -6.78], ["Si", 6.7, -12.13, -4.07], ["Si", 6.67, -12.15, -6.79], ["Si", -1.41, -17.58, -6.77], ["Si", -1.43, -17.59, -9.49], ["Si", 1.3, -14.85, -6.76], ["Si", 3.98, -17.56, -4.1], ["Si", 6.69, -14.83, -1.39], ["Si", 6.73, -14.87, -4.13], ["Si", 9.44, -12.16, -1.35], ["Si", 9.39, -12.11, -4.09], ["Si", 1.3, -17.56, -4.09], ["Si", 6.68, -17.53, -1.41], ["Si", 4.06, -6.72, -6.79], ["Si", 9.41, -14.78, -1.37], ["Si", 1.24, -20.28, -1.42], ["Si", 1.24, -20.3, -4.08], ["Si", 3.99, -17.55, -1.4], ["Si", -1.37, -12.18, -9.49], ["Si", 1.33, -9.46, -6.76], ["Si", -1.41, -14.87, -6.79], ["Si", 1.3, -12.15, -4.07], ["Si", 1.3, -12.16, -6.78], ["Si", 4.01, -9.45, -4.07], ["Si", 4.0, -9.45, -6.77], ["Si", -4.1, -14.89, -6.76], ["Si", -4.13, -14.86, -9.51], ["Si", -1.39, -12.17, -6.76], ["Si", 1.3, -14.86, -4.09], ["Si", 4.01, -12.14, -1.39], ["Si", 4.0, -12.15, -4.08], ["Si", 6.71, -9.43, -1.36], ["Si", 6.7, -9.45, -4.08], ["Si", -1.4, -14.87, -4.07], ["Si", 1.28, -17.55, -1.4], ["Si", 3.99, -14.83, 1.32], ["Si", 4.0, -14.84, -1.4], ["Si", 6.69, -12.11, 1.31], ["Si", 6.69, -12.12, -1.4], ["Si", -1.4, -17.55, -1.39], ["Si", -1.42, -17.56, -4.09], ["Si", 1.3, -14.86, -1.38], ["Si", 6.68, -14.82, 1.3], ["Si", -6.82, -12.16, -6.72], ["Si", 9.42, -12.14, 1.27], ["Si", -4.06, -9.48, -6.76], ["Si", -4.08, -12.19, -6.79], ["Si", -1.38, -9.46, -4.07], ["Si", -1.39, -9.47, -6.77], ["Si", 1.33, -6.75, -4.07], ["Si", -1.39, -12.18, -4.09], ["Si", 1.31, -9.45, -1.37], ["Si", 1.32, -9.45, -4.09], ["Si", 4.01, -6.76, -1.37], ["Si", 4.02, -6.75, -4.07], ["Si", -4.12, -12.15, -4.03], ["Si", -1.41, -14.86, -1.4], ["Si", 1.32, -12.13, 1.31], ["Si", 1.3, -12.16, -1.39], ["Si", 4.01, -9.43, 1.33], ["Si", 4.0, -9.43, -1.38], ["Si", -4.1, -14.86, -1.38], ["Si", -4.11, -14.88, -4.1], ["Si", -1.38, -12.17, -1.38], ["Si", 1.29, -14.85, 1.29], ["Si", 4.0, -12.12, 4.01], ["Si", 3.99, -12.13, 1.31], ["Si", 6.75, -9.45, 4.06], ["Si", 6.69, -9.41, 1.3], ["Si", -1.4, -14.85, 1.31], ["Si", 1.37, -4.02, -4.04], ["Si", -6.78, -9.55, -4.06], ["Si", -1.45, -17.57, 1.33], ["Si", -4.09, -6.74, -4.03], ["Si", -4.09, -9.5, -4.05], ["Si", -1.36, -6.76, -1.37], ["Si", -1.37, -6.77, -4.07], ["Si", 1.36, -4.02, -1.38], ["Si", -4.16, -12.11, -1.46], ["Si", -1.39, -9.47, 1.32], ["Si", -1.38, -9.46, -1.39], ["Si", 1.32, -6.73, 1.33], ["Si", 1.31, -6.74, -1.37], ["Si", -6.77, -12.17, -1.39], ["Si", -6.8, -12.13, -4.09], ["Si", -4.13, -9.49, -1.37], ["Si", -1.41, -12.14, 1.29], ["Si", 1.29, -9.41, 4.03], ["Si", 1.3, -9.45, 1.31], ["Si", 4.03, -6.73, 4.03], ["Si", 4.0, -6.74, 1.33], ["Si", -4.07, -12.18, 1.34], ["Si", -1.39, -14.8, 4.02], ["Si", -4.08, -4.12, -1.39], ["Si", 1.27, -12.16, 4.02], ["Si", 4.0, -9.43, 6.72], ["Si", 4.0, -9.43, 4.0], ["Si", -4.11, -14.87, 4.03], ["Si", -4.1, -14.85, 1.3], ["Si", -1.36, -12.18, 4.05], ["Si", -9.44, -9.51, -4.09], ["Si", -6.73, -6.79, -1.34], ["Si", -6.74, -9.48, -1.35], ["Si", 3.97, -14.92, -9.5], ["Si", -4.13, -6.75, -1.38], ["Si", -1.37, -4.07, 1.34], ["Si", -1.37, -4.06, -1.37], ["Si", -9.49, -9.49, -1.35], ["Si", -4.13, -9.41, 1.28], ["Si", 6.73, -14.89, -6.74], ["Si", -1.4, -6.75, 1.31], ["Si", 9.41, -12.13, -6.78], ["Si", 1.32, -4.06, 1.34], ["Si", 1.33, -17.53, -9.51], ["Si", -4.1, -12.15, 4.0], ["Si", 6.71, -17.51, -4.11], ["Si", -1.38, -9.42, 4.03], ["Si", 9.36, -14.86, -4.13], ["Si", 1.27, -6.77, 4.05], ["Si", 1.28, -20.26, -6.8], ["Si", -6.81, -12.19, 1.33], ["Si", 3.99, -17.58, -6.78], ["Si", 6.69, -20.27, -4.15], ["Si", 4.02, -9.48, -9.46], ["Si", 9.35, -17.5, -4.13], ["Si", 12.05, -14.79, -1.37], ["Si", 12.08, -14.83, -4.11], ["Si", 3.98, -20.24, -4.09], ["Si", -1.41, -14.9, -12.18], ["Si", 1.31, -12.17, -9.45], ["Ni", -0.1, -16.23, -10.82], ["Ni", 2.65, -13.49, -10.77], ["Ni", 5.35, -10.83, -10.83], ["Ni", -0.07, -18.91, -8.14], ["Ni", 2.63, -16.22, -8.06], ["Ni", 5.34, -13.52, -8.12], ["Ni", 8.03, -10.81, -8.12], ["Ni", 2.61, -18.92, -5.43], ["Ni", 5.29, -16.19, -5.43], ["Ni", 8.04, -13.43, -5.44], ["Ni", 5.35, -18.88, -2.77], ["Ni", 8.04, -16.17, -2.7], ["Ni", 10.74, -13.47, -2.79], ["Ni", -2.71, -13.54, -10.81], ["Ni", -2.77, -16.24, -8.12], ["Ni", -0.04, -13.52, -8.11], ["Ni", 2.66, -10.81, -8.1], ["Ni", 5.37, -8.15, -8.12], ["Ni", -0.06, -16.21, -5.43], ["Ni", 2.64, -13.49, -5.41], ["Ni", 5.34, -10.8, -5.42], ["Ni", -0.06, -18.87, -2.76], ["Ni", 2.64, -16.2, -2.74], ["Ni", 5.35, -13.49, -2.74], ["Ni", 8.06, -10.77, -2.72], ["Ni", 5.33, -16.19, -0.04], ["Ni", 7.99, -13.47, -0.04], ["Ni", -5.45, -13.55, -8.08], ["Ni", -2.72, -10.84, -8.14], ["Ni", -2.74, -13.53, -5.42], ["Ni", -0.03, -10.81, -5.43], ["Ni", 2.67, -8.1, -5.42], ["Ni", -2.76, -16.21, -2.74], ["Ni", -0.03, -13.52, -2.74], ["Ni", 2.66, -10.8, -2.73], ["Ni", 5.36, -8.11, -2.72], ["Ni", -0.06, -16.2, -0.05], ["Ni", 2.66, -13.49, -0.05], ["Ni", 5.33, -10.77, -0.04], ["Ni", 5.34, -13.46, 2.65], ["Ni", 8.05, -10.76, 2.61], ["Ni", -5.38, -10.83, -5.46], ["Ni", -2.72, -8.12, -5.41], ["Ni", -5.46, -13.58, -2.74], ["Ni", -2.67, -10.82, -2.73], ["Ni", -0.01, -8.11, -2.73], ["Ni", 2.67, -5.43, -2.7], ["Ni", -2.75, -13.5, -0.06], ["Ni", -0.03, -10.81, -0.05], ["Ni", 2.65, -8.1, -0.02], ["Ni", -2.75, -16.16, 2.66], ["Ni", -0.05, -13.47, 2.6], ["Ni", 2.65, -10.78, 2.66], ["Ni", 5.37, -8.08, 2.67], ["Ni", 5.32, -10.76, 5.35], ["Ni", -8.16, -10.84, -2.67], ["Ni", -5.43, -8.14, -2.74], ["Ni", -2.67, -5.42, -2.72], ["Ni", -5.44, -10.88, 0.04], ["Ni", -2.71, -8.12, -0.04], ["Ni", -0.02, -5.4, -0.02], ["Ni", -5.44, -13.52, 2.67], ["Ni", -2.73, -10.8, 2.68], ["Ni", -0.04, -8.09, 2.62], ["Ni", 2.66, -5.41, 2.69], ["Ni", -2.79, -13.5, 5.36], ["Ni", -0.04, -10.77, 5.35], ["Ni", 2.7, -8.08, 5.36], ["Ni", 8.05, -8.11, -10.81]]}, "notes_on_the_results": {"doubts": ["In r²SCAN, PBEsol and LDA the cells differ so much that the value is over 15% unsure.", "In r²SCAN, PBEsol and LDA a higher range of η moves the value by over 20%.", "The perfect crystal should give zero, but gives 1.5 µΩ·cm in r²SCAN, 0.89 µΩ·cm in PBEsol and 0.79 µΩ·cm in LDA, as the fit can take low transitions between a crystal's own bands for scattering. So the method may not resolve this value, which could be much too high."]}, "run_times": ["relaxations with the learned potential PET-MAD, and not DFT, 5 runs (55 to 213 atoms): 32 to 65 s each on 4 vCPUs (AMD EPYC, Intel Xeon).", "PBEsol test for moments, in VASP, 4 runs (207 to 213 atoms): 1,075 to 1,849 s each on 32 vCPUs (AMD EPYC, Intel Xeon).", "PBEsol relaxation, in VASP, 8 runs (207 to 213 atoms): 783 to 3,618 s each on 32 vCPUs (AMD EPYC, Intel Xeon).", "r²SCAN single point with optical matrix elements, in VASP, 6 runs (207 to 213 atoms): 1,593 to 3,287 s each on 32 vCPUs (AMD EPYC).", "PBEsol single point with optical matrix elements, in VASP, 6 runs (207 to 213 atoms): 1,306 to 3,274 s each on 32 vCPUs (AMD EPYC, Intel Xeon).", "LDA single point with optical matrix elements, in VASP, 6 runs (207 to 213 atoms): 1,021 to 2,540 s each on 32 vCPUs (AMD EPYC, Intel Xeon)."]}